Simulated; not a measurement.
{"formula": "Hf2Zr3P2Te4", "space_group": "R-3m", "property": "Bader charges", "method": {"name": "r²SCAN+rVV10, with Bader's analysis of the density", "program": "our DFT code", "known_error": "In our tests on over 100 crystals, our DFT code's and VASP's mean charges of an element differed by 0.01 e in the median, and by about 0.3 e at most, in perchlorates, where our DFT code's match a calculation with all the electrons."}, "notes": ["Sites are numbered by element in the order of the structure's list, and are given only where an element's atoms differ by 0.05 e or more.", "A Bader charge is not an oxidation state: in a salt it's usually smaller, and in an alloy it also counts how the atoms share the space.", "Our own script averages the atoms' charges, and gives any maximum of the density on a bond between two like atoms of a non-metal or metalloid to those atoms.", "Electrons between the atoms, as in an electride, count as an atom's unless the density has a maximum there.", "The values leave out spin–orbit coupling."], "values": {"mean_charges_e": {"Hf": 1.74, "Zr": 1.51, "P": -1.92, "Te": -1.04}, "charges_of_unlike_sites_e": {"Zr1": 1.39, "Zr2": 1.57, "Te1": -0.79, "Te2": -1.29}, "mean_basin_volumes_Å3": {"Hf": 13.8, "Zr": 15.3, "P": 23.5, "Te": 33.9}}, "structure": {"cell": {"a": 3.8, "c": 61.509}, "sites": [["Hf", "6c", 0, 0, 0.4424], ["Zr", "3a", 0, 0, 0], ["Zr", "6c", 0, 0, 0.0641], ["P", "6c", 0, 0, 0.2467], ["Te", "6c", 0, 0, 0.1394], ["Te", "6c", 0, 0, 0.3644]], "relaxed_in": "r²SCAN+rVV10", "starting_structure": "a calculated one, made by putting other elements into a structure from the Materials Project or the Crystallography Open Database and relaxing it with the learned potential PET-OMat"}, "ground_state": {"method": "r²SCAN+rVV10", "program": "our DFT code", "energy_above_hull_meV_per_atom": 19, "magnetic_order": "none"}, "run_times": {"this_property": ["Our DFT code, r²SCAN+rVV10 single point with Bader charges (11 atoms, 338 k-points): 16 s on 16 vCPUs (AMD EPYC)."]}}